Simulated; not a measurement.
{"formula": "La2SeS", "space_group": "Pmmn", "property": "electric field gradients and quadrupole couplings", "method": {"name": "r²SCAN+rVV10", "program": "dft", "known_error": "In our tests on 74 crystals, 83 quadrupole couplings of various elements lay typically 10% from the measured ones, and within 25% four times in five, though small ones can be far off."}, "notes": ["The gradients are for atoms at rest. Vzz is the tensor's principal value of largest size. A coupling is the size of eQVzz/h, for the isotope's tabulated quadrupole moment Q (Stone, IAEA, INDC(NDS)-0833, 2021). A site's number counts its element's sites in the structure's order."], "caution": "Some of these results are doubtful; see the notes after them.", "values": {"sites": {"La1": {"Vzz_1e21_V_per_m2": 1.55, "asymmetry": 0.35, "Vzz_axis": "along b (towards a neighbouring S)", "isotope": "139La", "quadrupole_coupling_size_MHz": 7.72, "highest_NQR_line_MHz": 1.63}, "La2": {"Vzz_1e21_V_per_m2": -0.94, "asymmetry": 0.72, "Vzz_axis": "along b (towards a neighbouring Se)", "isotope": "139La", "quadrupole_coupling_size_MHz": 4.67, "highest_NQR_line_MHz": 0.946}, "Se": {"Vzz_1e21_V_per_m2": -1.33, "asymmetry": 0.14}, "S": {"Vzz_1e21_V_per_m2": 0.75, "asymmetry": 0.12, "isotope": "33S", "quadrupole_coupling_size_MHz": 1.26, "highest_NQR_line_MHz": 0.633}}}, "structure": {"origin_choice": 2, "cell": {"a": 4.211, "b": 5.979, "c": 8.473}, "sites": [["La", "2a", 0.25, 0.25, 0.1149], ["La", "2a", 0.25, 0.25, 0.6366], ["Se", "2b", 0.25, 0.75, 0.6244], ["S", "2b", 0.25, 0.75, 0.1242]], "relaxed_in": "r²SCAN+rVV10", "starting_structure": "a calculated one from the Alexandria database"}, "ground_state": {"method": "r²SCAN+rVV10", "program": "dft", "energy_above_hull_meV_per_atom": 9, "magnetic_order": "none"}, "notes_on_the_results": {"notes": ["At La2, a coarser mesh of k-points changes the gradient by 6%.", "At Se and S, a coarser mesh of k-points may change the gradient by up to a quarter, or by 0.04 × 10²¹ V/m² where it is small.", "The remaining notes are on the crystal's structure and ground state.", "The crystal lies 9 meV per atom above another structure of this formula, one from Alexandria in space group R-3m."]}, "run_times": {"this_property": ["r²SCAN+rVV10 single point with electric field gradients, 2 runs (8 atoms): 13 s (880 k-points) and 24 s (1,820 k-points) on 16 vCPUs (AMD EPYC)."]}}